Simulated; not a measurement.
{"formula": "ZrRuRhAl", "space_group": "F-43m", "property": "surface energy and work function", "of": {"face": "(1 0 0)", "terminations": ["RuRh, with ZrAl at 1.57 Å beneath it as cut", "ZrAl, with RuRh at 1.57 Å beneath it as cut"]}, "method": {"name": "r²SCAN on a slab", "program": "dft", "known_error": "In our r²SCAN tests, work functions were 0.2 eV too low on average and up to 0.7 (37 faces of 16 crystals), and five elements' mean surface energies within 21% of measurement; compounds' are untested."}, "notes": ["The surface stress is rough: in our test on one face of a metal, it went from 0.8 to 1.9 N/m with the mesh and the thickness.", "The cut breaks 10.2 Rh–Al (2.71 Å), 10.2 Ru–Al (2.71 Å), 10.2 Ru–Rh (3.13 Å), 10.2 Zr–Al (3.13 Å), 10.2 Zr–Rh (2.71 Å) and 10.2 Zr–Ru (2.71 Å) bonds per nm², for the two new faces together.", "The slab's two sides differ, so its energy and stress are their means, and any pair of numbers is in the order of the terminations.", "The slab is bare and stoichiometric. A learned potential (PET-OMat) chose its cut and starting positions, from which r²SCAN relaxed it, with its middle held. A reconstruction may have been missed, and no other thickness was tried."], "caution": "The crystal's structure or ground state is in some doubt; see the notes after the results.", "values": {"mean_surface_energy_J_per_m2": 2.76, "work_function_eV": [3.95, 3.62], "mean_tensile_surface_stress_averaged_over_directions_N_per_m": 3.2, "outer_atoms_move_out_from_slab_middle_A": [{"Rh": -0.24, "Ru": -0.23}, {"Al": -0.09, "Zr": 0.09}]}, "structure": {"cell": {"a": 6.267}, "sites": [["Zr", "4a", 0, 0, 0], ["Ru", "4c", 0.25, 0.25, 0.25], ["Rh", "4d", 0.75, 0.75, 0.75], ["Al", "4b", 0.5, 0.5, 0.5]], "relaxed_in": "r²SCAN", "starting_structure": "a calculated one from the Alexandria database", "slab": {"atoms": 20, "thickness_A": 15.7, "surface_cell": {"a": 4.43, "b": 4.43, "gamma": 90.0}}}, "ground_state": {"method": "r²SCAN", "program": "dft", "energy_above_hull_meV_per_atom": 0, "magnetic_order": "none"}, "notes_on_the_results": {"notes": ["Another cut of this face gives 2.51 J/m².", "The remaining notes are on the crystal's structure and ground state.", "The ground state's bands, in r²SCAN, touch or overlap only slightly, and that functional can close a real gap."]}, "run_times": {"this_property": ["The learned potential PET-OMat, first guess at the structure, which DFT may not use (4 atoms): 12 s on 4 vCPUs (Intel Xeon).", "The learned potential PET-OMat, screening and relaxations of candidate slabs, 3 runs (at most 112 atoms): from 34 s (1 face) to 74 s (8 faces) on 16 vCPUs (AMD EPYC), summing to 2.4 min.", "r²SCAN relaxation in a fixed cell, 5 runs (cell with vacuum): from 23 s (16 atoms, 81 k-points, 5 steps) to 98 s (32 atoms, 45 k-points, 5 steps) on 16 vCPUs (Intel Xeon), summing to 5.3 min.", "r²SCAN single point, 6 runs: from 7 s (16 atoms, 169 k-points, cell with vacuum) to 67 s (8 atoms, 1,872 k-points) on 16 vCPUs, summing to 3.6 min.", "r²SCAN single point, 4 runs: from 50 s (4 atoms, 3,042 k-points) to 1.7 min (4 atoms, 3,510 k-points) on 4 vCPUs (Intel Xeon), summing to 4.8 min.", "Together these used 3.4 vCPU-hours.", "These runs were for 5 cuts of its faces together."]}}